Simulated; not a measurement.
{"formula": "MgBeTe2", "space_group": "I-42d", "property": "band gap", "method": {"name": "HSE06, without phonons or spin–orbit coupling, but for the values that name the coupling", "program": "dft", "known_error": "In our tests on 150 semiconductors to which it gave 1 to 4 eV, HSE06 missed the measured gap by 0.3 eV on average, and was up to about 1 eV too narrow in ionic ones."}, "notes": ["The change that spin–orbit coupling makes to the gap is from HSE06 made self-consistent with it.", "In our tests on 16 gaps under 4 eV, HSE06 with the coupling was 0.2 eV narrower than measured on average, and it can be 1 eV narrower in an ionic crystal."], "structure": {"cell": {"a": 6.128, "c": 11.688}, "sites": [["Mg", "4a", 0, 0, 0], ["Be", "4b", 0, 0, 0.5], ["Te", "8d", 0.2941, 0.25, 0.125]], "relaxed_in": "r²SCAN+rVV10", "starting_structure": "a calculated one, made by putting other elements into a structure from the Materials Project or the Crystallography Open Database and relaxing it with the learned potential PET-OMat"}, "values": {"band_gap_eV": 2.86, "gap_type": "direct", "valence_top_at": "Γ", "conduction_bottom_at": "Γ", "least_direct_gap_eV": 2.86, "band_gap_with_spin_orbit_eV": 2.58, "least_direct_gap_with_spin_orbit_eV": 2.58}, "ground_state": {"method": "r²SCAN+rVV10", "program": "dft", "energy_above_hull_meV_per_atom": 38, "band_gap_eV": 2.47, "band_gap_with_spin_orbit_eV": 2.22, "magnetic_order": "none"}, "run_times": {"this_property": ["HSE06 single point with band energies (8 atoms, 75 k-points, bands at 2 k-points): 24 s on 16 vCPUs (AMD EPYC).", "HSE06 single point (8 atoms, 16 k-points): 17 s on 16 vCPUs (Intel Xeon).", "HSE06+SOC single point (8 atoms, 16 k-points): 32 s on 16 vCPUs (AMD EPYC).", "Together these used 19 vCPU-minutes."]}}